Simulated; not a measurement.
{"property": "hyperfine couplings of a paramagnetic defect, as ESR and ENDOR would see them", "host": "bulk hexagonal BN", "formula": "BN", "defect": "C on a site of N next to Mg on a site of B", "symbol": "C_N–Mg_B", "charge": 1, "spin_S": "1/2", "method": "Every coupling is calculated by DFT, and not measured, in the plane-wave PAW program VASP 6.6.1 (a patched build), with the tensors as in Szász, Hornos, Marsman and Gali (Phys. Rev. B 88, 075202). Each is under its method's name: the screened hybrid HSE06; DD-PBE0, an unscreened hybrid with a share of 1/ε∞ = 0.262 of exact exchange (with ε∞ from r²SCAN in our DFT code); the meta-GGA r²SCAN; or the GGA PBEsol. With less exact exchange a trapped carrier tends to spread further. The cell has 168 sites, on the measured lattice (Wyckoff, Crystal Structures, volume 1, 1963), with the Γ point alone, a cutoff of 405 eV and the PAW files B, C, Mg_pv and N. The starting structure and the spin came from an earlier search over sites, shapes and spins, in r²SCAN and HSE06 in our DFT code. HSE06 relaxed it at that spin, aiming at forces under 0.05 eV/Å. Each method was then made self-consistent at that one structure and spin, from HSE06's orbitals. The contact term includes VASP's perturbative term for the core's polarisation at B, C and N, which VASP finds with a GGA's potential in every method. It leaves out the frozen core's polarisation at Mg. The calculation is scalar-relativistic, with no spin–orbit coupling, and so has no g shift and no orbital term. It has no vibrations either. Nuclear spins, moments and abundances are from EasySpin's table, after Stone (IAEA INDC(NDS)-0658 and 0650).", "lab_check": "For nuclei other than transition-metal guests' own, the method passed its check against 73 measured couplings of 45 centres: HSE06's median error in a coupling's size was 7%, with 65 within 30%. DD-PBE0's was 7%, r²SCAN's 10% and PBEsol's 19%. HSE06's median error in 16 measured quadrupole couplings' sizes was 8%, and 58 of 71 centres had the point group of their source's model. Signs weren't checked, and many of the measured values were read from abstracts or from others' tables. Another 8 measured centres have no finished calculation.", "known_error": "In tests in HSE06 on a few centres, the largest coupling of the atom with the most spin changed by up to 7% in a cell twice as large (5 centres, in SiC, AlN, Si₃N₄ and HfO₂), by up to 3% with a higher cutoff and finer grids (9 centres), and by under 1% when relaxed further (10). In the first two of those tests, weaker couplings changed by up to 11% and 6%. All of those were at the Γ point. For five more centres in smaller cells of InGaZnO₄, In₂O₃ and ZnO, three of them at a mean-value point, the higher cutoff and finer grids changed none by over 4%. In narrower gaps the spin reaches further, and the errors are larger: for Se⁺ in Si, in PBEsol, 512 sites on a mesh changed the nearest Si's coupling by about 20%, and a weaker one by over a factor of two. Each PAW file was tested on a few small radicals or free ions, against all-electron X2C in PySCF in the same functional, with the coupling's operator by our own code. Each isotope below has VASP's error in a for the worst test with s-like spin, and for the worst with pure p or d spin, whose a comes from polarisation alone, where there was such a test. Those errors are percentages of the all-electron HSE06 value, and a positive one lies on the side away from zero. With p or d spin, much of r²SCAN's and PBEsol's difference from HSE06 in a is this error in the core's treatment, so b and the atoms' spins compare the functionals more fairly. The field gradients weren't tested in that way. Quadrupole couplings of B, Zn, Ga, Ge and In may be somewhat off. Searching 61 defects again, with three times the random moves, found a lower state at 7 of their 183 stable charges (4%).", "definitions": "Couplings are for H = S·A·I, with the state's whole spin S, and include the sign of the isotope's magnetic moment. The isotropic part a is the contact term. The axial part b is half of the dipolar principal value of largest size, so an axial tensor has a + 2b along its axis and a − b across it. At g = 2, 28.0 MHz splits a line by 1 mT. Vzz is the electric field gradient's principal value of largest size, and η is |Vxx − Vyy|/|Vzz|. In the methods other than HSE06, b and Vzz are from the principal values whose axes lie nearest to HSE06's. An atom's spin is the net spin, in electrons, of all the space that is nearer to it than to any other atom, so a vacancy's is shared among its neighbours. The parts by angular momentum are those within its PAW sphere, which misses much of a diffuse orbital and can take in some of a neighbour's. Places are in Å from the defect's middle. They and the axes are in the Cartesian frame of the primitive cell below. A small v is a vacancy.", "notes": ["Another state, with S = 3/2, was relaxed too, and in HSE06 lies 0.25 eV above this one."], "structure_in_HSE06": {"in_words": "One Mg lies between the sites, with 3 N at 2.01 to 2.10 Å, 1 C at 2.10 Å and 2 B at 2.60 Å. One C lies on a 3-fold site of N, with 2 B at 1.49 Å and 1 Mg at 2.10 Å. A 3-fold site of B is empty, 1.38 Å from the Mg and 1.59 Å from the C. Those two atoms are 2.10 Å apart.", "atoms_as_element_x_y_z_spin": ["Mg 0.00 -0.58 0.89 0.01", "C 0.00 1.08 -0.40 -0.10", "B 1.35 1.67 -0.64 0.00", "B -1.35 1.67 -0.64 0.00", "N -1.35 -1.25 -0.44 0.48", "N 1.35 -1.25 -0.44 0.48"]}, "spin_on_all_atoms_by_element": {"HSE06": {"B": 0.02, "C": -0.1, "Mg": 0.01, "N": 1.08}, "DD-PBE0": {"B": 0.02, "C": -0.11, "Mg": 0.01, "N": 1.08}, "r²SCAN": {"B": 0.01, "C": -0.09, "Mg": 0.01, "N": 1.06}, "PBEsol": {"B": 0.05, "C": -0.05, "Mg": 0.0, "N": 1.0}}, "isotopes": {"¹³C": {"I": "1/2", "γ/2π_MHz/T": 10.708, "natural_abundance_percent": 1.07, "tests_on_radicals": {"with s-like spin": {"all_electron_a_in_HSE06_MHz": 288, "VASP's_error_percent": {"HSE06": 1, "r²SCAN": 9, "PBEsol": 5}}, "with pure p spin": {"all_electron_a_in_HSE06_MHz": 83.2, "VASP's_error_percent": {"HSE06": 5, "r²SCAN": 40, "PBEsol": 19}}, "VASP's_error_in_b_in_HSE06_percent": 3}}, "²⁵Mg": {"I": "5/2", "γ/2π_MHz/T": -2.608, "Q_barn": 0.199, "natural_abundance_percent": 10.0, "tests_on_radicals": {"with s-like spin": {"all_electron_a_in_HSE06_MHz": -177, "VASP's_error_percent": {"HSE06": 0, "r²SCAN": -6, "PBEsol": 0}}, "VASP's_error_in_b_in_HSE06_percent": 1}}, "¹⁴N": {"I": "1", "γ/2π_MHz/T": 3.078, "Q_barn": 0.02044, "natural_abundance_percent": 99.632, "tests_on_radicals": {"with s-like spin": {"all_electron_a_in_HSE06_MHz": 127, "VASP's_error_percent": {"HSE06": 2, "r²SCAN": 13, "PBEsol": 5}}, "with pure p spin": {"all_electron_a_in_HSE06_MHz": 26.2, "VASP's_error_percent": {"HSE06": 6, "r²SCAN": 67, "PBEsol": 22}}, "VASP's_error_in_b_in_HSE06_percent": 3}}, "¹¹B": {"I": "3/2", "γ/2π_MHz/T": 13.663, "Q_barn": 0.04059, "natural_abundance_percent": 80.1, "tests_on_radicals": {"with s-like spin": {"all_electron_a_in_HSE06_MHz": 375, "VASP's_error_percent": {"HSE06": 1, "r²SCAN": 2, "PBEsol": 4}}, "with pure p spin": {"all_electron_a_in_HSE06_MHz": -22.0, "VASP's_error_percent": {"HSE06": 99, "r²SCAN": -81, "PBEsol": 5}}, "VASP's_error_in_b_in_HSE06_percent": 2}}}, "about_the_shells": "No symmetry was imposed on the runs. The approximate point group has those of the crystal's operations that keep the nearby atoms within 0.07 Å (0.2 Å in a flexible network, if its bonds match), and the main spins and their couplings within 15%, in HSE06 or on a mesh if one was run. Spins and tensors are averaged over it, since the supercell and its k-point often have less symmetry than the defect. Where they split like nuclei by more than that, the group found is too low. A shell is the nuclei of one element that lie about as far from the defect's middle and whose principal values match within about 5% of the largest, by symmetry or by chance. Its values are their mean, and its place, neighbours and axis are those of one of them. Only the defect's own atoms, those with the most spin and the most strongly coupled are given, and none that lies nearly as close to the defect's image in the next cell. The values are for one frozen structure, whose spin can be gathered on fewer atoms than ESR finds. A real centre that hops or tunnels between like distortions shows their average, and one on another of the host's sites may differ.", "approximate_point_group": "Cs", "shells": [{"nucleus": "¹³C", "count": 1, "role": "the defect's own", "place_Å": "0.00 1.08 -0.40", "from_the_nearest_atom_with_the_most_spin_Å": 2.69, "neighbours": "2 B at 1.49 Å and 1 Mg at 2.10 Å", "spin_on_each_atom": {"HSE06": -0.104, "DD-PBE0": -0.107, "r²SCAN": -0.09, "PBEsol": -0.048}, "spin_in_its_sphere_in_HSE06": {"s": 0.002, "p": -0.033}, "isotropic_a_MHz": {"HSE06": 27.0, "DD-PBE0": 27.9, "r²SCAN": 25.4, "PBEsol": 4.82}, "core's_part_of_a_in_HSE06_MHz": 6.85, "axial_b_MHz": {"HSE06": -35.2, "DD-PBE0": -35.9, "r²SCAN": -48.2, "PBEsol": -11.3}, "principal_values_in_HSE06_MHz": [89.5, -43.5, 34.9], "axis_of_b_in_HSE06": "0.00 0.47 0.88"}, {"nucleus": "²⁵Mg", "count": 1, "role": "the defect's own", "place_Å": "0.00 -0.58 0.89", "from_the_nearest_atom_with_the_most_spin_Å": 2.01, "neighbours": "3 N at 2.01 to 2.10 Å and 1 C at 2.10 Å", "spin_on_each_atom": {"HSE06": 0.007, "DD-PBE0": 0.006, "r²SCAN": 0.014, "PBEsol": 0.002}, "spin_in_its_sphere_in_HSE06": {"s": -0.003, "p": 0.002, "d": 0.004}, "isotropic_a_MHz": {"HSE06": 6.6, "DD-PBE0": 6.83, "r²SCAN": 3.87, "PBEsol": 4.29}, "axial_b_MHz": {"HSE06": -0.57, "DD-PBE0": -0.59, "r²SCAN": -0.92, "PBEsol": -0.1}, "principal_values_in_HSE06_MHz": [7.59, 6.76, 5.45], "axis_of_b_in_HSE06": "0.00 1.00 -0.04", "quadrupole_coupling_eQVzz/h_MHz": {"HSE06": -13.5, "DD-PBE0": -13.4, "r²SCAN": -13.3, "PBEsol": -12.0}, "η_in_HSE06": 0.15}, {"nucleus": "¹⁴N", "count": 2, "role": "the one with the most spin in HSE06", "place_Å": "1.35 -1.25 -0.44", "neighbours": "2 B at 1.44 Å and 1 Mg at 2.01 Å", "spin_on_each_atom": {"HSE06": 0.477, "DD-PBE0": 0.481, "r²SCAN": 0.458, "PBEsol": 0.385}, "spin_in_its_sphere_in_HSE06": {"s": 0.024, "p": 0.342}, "isotropic_a_MHz": {"HSE06": 51.0, "DD-PBE0": 51.6, "r²SCAN": 59.3, "PBEsol": 33.2}, "core's_part_of_a_in_HSE06_MHz": -24.4, "axial_b_MHz": {"HSE06": 24.6, "DD-PBE0": 24.9, "r²SCAN": 23.8, "PBEsol": 19.5}, "principal_values_in_HSE06_MHz": [100, 27.1, 25.6], "axis_of_b_in_HSE06": "0.81 -0.44 0.38", "quadrupole_coupling_eQVzz/h_MHz": {"HSE06": 2.63, "DD-PBE0": 2.65, "r²SCAN": 2.43, "PBEsol": 2.2}, "η_in_HSE06": 0.45}, {"nucleus": "¹¹B", "count": 2, "place_Å": "-1.26 -2.68 -0.57", "from_the_nearest_atom_with_the_most_spin_Å": 1.44, "neighbours": "3 N at 1.44 to 1.45 Å", "spin_on_each_atom": {"HSE06": 0.005, "DD-PBE0": 0.005, "r²SCAN": 0.003, "PBEsol": 0.006}, "spin_in_its_sphere_in_HSE06": {"s": -0.002}, "isotropic_a_MHz": {"HSE06": -8.94, "DD-PBE0": -8.98, "r²SCAN": -11.2, "PBEsol": -6.81}, "core's_part_of_a_in_HSE06_MHz": 0.17, "axial_b_MHz": {"HSE06": 3.52, "DD-PBE0": 3.55, "r²SCAN": 3.39, "PBEsol": 2.61}, "principal_values_in_HSE06_MHz": [-14.0, -10.9, -1.91], "axis_of_b_in_HSE06": "-0.02 0.97 0.25", "quadrupole_coupling_eQVzz/h_MHz": {"HSE06": 3.68, "DD-PBE0": 3.7, "r²SCAN": 3.7, "PBEsol": 3.39}, "η_in_HSE06": 0.1}, {"nucleus": "¹¹B", "count": 2, "place_Å": "1.35 1.67 -0.64", "from_the_nearest_atom_with_the_most_spin_Å": 2.93, "neighbours": "2 N at 1.42 to 1.45 Å and 1 C at 1.49 Å", "spin_on_each_atom": {"HSE06": -0.003, "DD-PBE0": -0.004, "r²SCAN": 0.0, "PBEsol": 0.003}, "spin_in_its_sphere_in_HSE06": {"s": 0.002, "p": 0.005}, "isotropic_a_MHz": {"HSE06": 10.7, "DD-PBE0": 10.9, "r²SCAN": 13.9, "PBEsol": 4.3}, "core's_part_of_a_in_HSE06_MHz": -0.68, "axial_b_MHz": {"HSE06": -1.79, "DD-PBE0": -1.81, "r²SCAN": -2.22, "PBEsol": -0.94}, "principal_values_in_HSE06_MHz": [13.8, 11.2, 7.17], "axis_of_b_in_HSE06": "-0.21 -0.08 0.97", "quadrupole_coupling_eQVzz/h_MHz": {"HSE06": 3.81, "DD-PBE0": 3.83, "r²SCAN": 3.84, "PBEsol": 3.48}, "η_in_HSE06": 0.2}, {"nucleus": "¹¹B", "count": 2, "place_Å": "2.56 -0.49 -0.61", "from_the_nearest_atom_with_the_most_spin_Å": 1.44, "neighbours": "3 N at 1.44 Å", "spin_on_each_atom": {"HSE06": 0.006, "DD-PBE0": 0.006, "r²SCAN": 0.003, "PBEsol": 0.01}, "spin_in_its_sphere_in_HSE06": {"s": -0.001, "p": 0.001}, "isotropic_a_MHz": {"HSE06": -7.98, "DD-PBE0": -7.97, "r²SCAN": -11.0, "PBEsol": -5.26}, "core's_part_of_a_in_HSE06_MHz": -0.1, "axial_b_MHz": {"HSE06": 4.48, "DD-PBE0": 4.52, "r²SCAN": 4.35, "PBEsol": 3.72}, "principal_values_in_HSE06_MHz": [-13.6, -11.3, 0.99], "axis_of_b_in_HSE06": "0.81 0.52 -0.27", "quadrupole_coupling_eQVzz/h_MHz": {"HSE06": 3.72, "DD-PBE0": 3.74, "r²SCAN": 3.74, "PBEsol": 3.44}, "η_in_HSE06": 0.1}, {"nucleus": "¹⁴N", "count": 2, "place_Å": "2.52 -3.40 -0.55", "from_the_nearest_atom_with_the_most_spin_Å": 2.45, "neighbours": "3 B at 1.44 to 1.45 Å", "spin_on_each_atom": {"HSE06": 0.031, "DD-PBE0": 0.031, "r²SCAN": 0.036, "PBEsol": 0.037}, "spin_in_its_sphere_in_HSE06": {"s": 0.003, "p": 0.025}, "isotropic_a_MHz": {"HSE06": 6.08, "DD-PBE0": 6.15, "r²SCAN": 6.96, "PBEsol": 4.71}, "core's_part_of_a_in_HSE06_MHz": -1.79, "axial_b_MHz": {"HSE06": 1.94, "DD-PBE0": 1.91, "r²SCAN": 2.17, "PBEsol": 2.11}, "principal_values_in_HSE06_MHz": [9.95, 4.24, 4.04], "axis_of_b_in_HSE06": "-0.61 0.62 0.50", "quadrupole_coupling_eQVzz/h_MHz": {"HSE06": 0.22, "DD-PBE0": 0.23, "r²SCAN": 0.23, "PBEsol": 0.29}, "η_in_HSE06": 0.74}, {"nucleus": "¹⁴N", "count": 2, "place_Å": "3.79 -1.23 -0.57", "from_the_nearest_atom_with_the_most_spin_Å": 2.45, "neighbours": "3 B at 1.44 to 1.45 Å", "spin_on_each_atom": {"HSE06": 0.029, "DD-PBE0": 0.028, "r²SCAN": 0.031, "PBEsol": 0.03}, "spin_in_its_sphere_in_HSE06": {"s": 0.002, "p": 0.022}, "isotropic_a_MHz": {"HSE06": 5.95, "DD-PBE0": 6.02, "r²SCAN": 6.57, "PBEsol": 4.53}, "core's_part_of_a_in_HSE06_MHz": -1.65, "axial_b_MHz": {"HSE06": 1.86, "DD-PBE0": 1.84, "r²SCAN": 2.02, "PBEsol": 1.88}, "principal_values_in_HSE06_MHz": [9.66, 4.12, 4.06], "axis_of_b_in_HSE06": "0.90 -0.20 -0.39", "quadrupole_coupling_eQVzz/h_MHz": {"HSE06": -0.15, "DD-PBE0": -0.16, "r²SCAN": -0.12, "PBEsol": -0.12}, "η_in_HSE06": 0.72}], "agreement_between_methods": {"about": "Each is against HSE06. The overlap is 1 − Σ|s − s′|/Σ(|s| + |s′|) over all atoms, and is 1 where their spins are the same. The counts and the mean are over the shells above that have a principal value of 5 MHz or more in HSE06, and the mean is of the changes' sizes, in the principal value whose axis lies nearest to that of HSE06's largest. DD-PBE0 has nearly HSE06's share of exact exchange in this host, so their agreement is little test.", "DD-PBE0": {"overlap_of_the_atoms'_spins": 0.99, "shells_with_the_same_sign_of_a": "8 of 8", "same_strongest_shell": true, "mean_change_in_the_largest_principal_value_percent": 1}, "r²SCAN": {"overlap_of_the_atoms'_spins": 0.95, "shells_with_the_same_sign_of_a": "8 of 8", "same_strongest_shell": false, "mean_change_in_the_largest_principal_value_percent": 21}, "PBEsol": {"overlap_of_the_atoms'_spins": 0.84, "shells_with_the_same_sign_of_a": "8 of 8", "same_strongest_shell": true, "mean_change_in_the_largest_principal_value_percent": 34}}, "host_crystal": {"space_group": "P6_3/mmc", "primitive_cell_Å": ["2.5040 0.0000 0.0000", "-1.2520 2.1685 0.0000", "0.0000 0.0000 6.6610"], "supercell_matrix": [[-2, 3, -1], [-2, 3, 1], [5, 3, -1]], "nearest_image_Å": 12.8}, "run_times": ["a rough start in PBEsol or PBEsol+U, an HSE06 relaxation, and the couplings in HSE06 and then in the three other methods, in VASP (168 atoms): 1,686 s on 16 vCPUs (AMD EPYC).", "a rough start in PBEsol or PBEsol+U and an HSE06 relaxation of the other state, in VASP (168 atoms): 497 s on 16 vCPUs (AMD EPYC)."]}